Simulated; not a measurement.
{"formula": "AuInSn", "space_group": "F-43m", "property": "orbital make-up of the electronic states", "method": {"name": "r²SCAN, with Löwdin's projections of the states", "program": "our DFT code", "known_error": "In our tests on 61 crystals, our DFT code and VASP agreed within 0.05 eV on a centre and 1 point on a share nine times in ten, but another choice of orbitals often changes a share by 10 to 60% of itself, and typically moves a centre by 0.1 eV, or by 0.3 for an early metal's d and 0.7 for a metal's p."}, "notes": ["Our DFT code projects the states on free atoms' orbitals, made orthogonal by Löwdin's method, and our own script averages over energy, so counts and shares are approximate.", "A shell's centre is the mean energy of the middle 80% of its filled states, over all its element's atoms, and its marks are the means around their 10% and 90% points. Its count includes its share of the bonds, so a formally empty shell has one too.", "Energies are from the Fermi level, and states are counted down to −12 eV, or −17 for In 5s, In 5p, Sn 5s and Sn 5p. A shell may have gaps between its marks, so its centre is a mean and needn't be a level. Weight in a distant band can pull a mark far out, and the centre too.", "Densities of states are of both spins, and are converged to about 5%, except beside narrow peaks and in dips. Those at the Fermi level are averaged over about 0.1 eV, so beside a steep edge they take in its tail.", "The rest of the states lies in shells that aren't named, such as most elements' outer s, or in no orbital, as between the atoms. Most metals' empty p shells aren't projected on, so their neighbours' counts and shares take in part of that weight.", "These states are calculated without spin–orbit coupling, which would split Au 5d, In 5p and Sn 5p.", "The remaining notes are on the crystal's structure and ground state.", "r²SCAN puts grey tin, the reference for Sn, about 0.1 eV per atom too far below white tin, the metal (against the real difference in Mehl et al., arXiv:2010.07168). So a metal's formation energy can be about 0.1 eV too high for each Sn atom, as our fit to measured intermetallics also finds, with a wide scatter. That changes its energy above the hull only where elemental Sn is a competing phase."], "values": {"filled_shells": {"Au 5d": {"electrons_per_atom": 9.6, "centre_eV": -5.46, "lower_mark_eV": -6.5, "upper_mark_eV": -4.2}, "In 5s": {"electrons_per_atom": 1.3, "centre_eV": -5.49, "lower_mark_eV": -9.0, "upper_mark_eV": -1.2}, "In 5p": {"electrons_per_atom": 1.9, "centre_eV": -4.09, "lower_mark_eV": -9.0, "upper_mark_eV": -0.7}, "Sn 5s": {"electrons_per_atom": 1.5, "centre_eV": -7.22, "lower_mark_eV": -9.9, "upper_mark_eV": -1.9}, "Sn 5p": {"electrons_per_atom": 2.6, "centre_eV": -3.59, "lower_mark_eV": -7.2, "upper_mark_eV": -0.7}}, "states_at_the_fermi_level_per_eV_per_atom": 0.31, "mean_states_per_eV_per_atom_in_ranges_from_the_fermi_level": {"−1.5 to 0 eV": 0.34, "−0.3 to 0 eV": 0.32, "0 to 0.3 eV": 0.3, "0 to 1.5 eV": 0.4}, "shares_at_the_fermi_level_percent": {"Sn 5p": 36, "In 5p": 25, "In 5s": 14, "Au 5d": 9, "Sn 5s": 8, "the rest": 8}, "states_at_the_fermi_level_per_eV_per_atom_of_its_element": {"Au 5d": 0.087, "In 5s": 0.13, "In 5p": 0.23, "Sn 5s": 0.075, "Sn 5p": 0.33}}, "structure": {"cell": {"a": 6.639}, "sites": [["Au", "4a", 0, 0, 0], ["In", "4c", 0.25, 0.25, 0.25], ["Sn", "4d", 0.75, 0.75, 0.75]], "relaxed_in": "r²SCAN", "starting_structure": "a calculated one from the Alexandria database"}, "ground_state": {"method": "r²SCAN", "program": "our DFT code", "energy_above_hull_meV_per_atom": 14, "magnetic_order": "none"}, "notes_on_the_results": {"notes": ["Within 1.5 eV of the Fermi level the density of states, per eV and atom and averaged over about 0.1 eV, is highest (0.52) at +1.00 eV. Within 1.5 eV of the Fermi level it is lowest (0.30) at +0.10 eV."]}, "run_times": {"this_property": ["Our DFT code, r²SCAN single point with density of states (3 atoms, 9×9×9 k-mesh, 17×17×17 k-mesh for the density of states): 15 s on 4 vCPUs (AMD EPYC)."]}}